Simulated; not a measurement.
{"title": "H₂O breaking the Ge–Si dimer bond of (*Ge)₂(*SiH)Ge(OH), on Si₀.₅Ge₀.₅(100)-(2×1), with one H on each dimer atom", "sort": "cleavage of a dimer bond", "process": "chemical etching, by neutral molecules or atoms in a vacuum, with no ions, light or solvent", "equation": "(*Ge)₂(*SiH)Ge(OH) + H₂O(g) → (*Ge)₂Ge(OH)₂ + *SiH₂", "notation": "A star marks an atom that is bound to the rest of the solid, a dot a dangling bond, and (g) one molecule or atom in the gas.", "surface": "Si₀.₅Ge₀.₅(100)-(2×1), with one H on each dimer atom. On the reacting Ge atom, OH took the place of H.", "molecules": ["H₂O, water"], "series": [{"series": "A molecule breaks one of a surface atom's bonds (the etchant: H₂O; the surface: Si₀.₅Ge₀.₅(100)-(2×1), with one H on each dimer atom; the site: 1; the bond: to *SiH (a dimer bond); the atom's end groups: (OH); the atom's bonds to the solid: 3)", "what_changes": "the proton's relay", "here": "none"}, {"series": "A molecule breaks one of a surface atom's bonds (the etchant: H₂O; the proton's relay: none; the surface: Si₀.₅Ge₀.₅(100)-(2×1), with one H on each dimer atom; the site: 1; the atom's end groups: (OH); the atom's bonds to the solid: 3; the kind of bond: one to the solid)", "what_changes": "the bond", "here": "to *SiH (a dimer bond)"}, {"series": "A molecule breaks one of a surface atom's bonds (the etchant: H₂O; the proton's relay: none; the surface: Si₀.₅Ge₀.₅(100)-(2×1), with one H on each dimer atom; the site: 1; the bond: to *SiH (a dimer bond); the atom's bonds to the solid: 3)", "what_changes": "the atom's end groups", "here": "(OH)"}, {"series": "A molecule breaks one of a surface atom's bonds (the etchant: H₂O; the proton's relay: none; the atom's end groups: (OH); the atom's bonds to the solid: 3; the kind of bond: one to the solid)", "what_changes": "the surface and its site, and where an atom has unlike bonds the one that breaks", "here": "Si₀.₅Ge₀.₅(100)-(2×1), with one H on each dimer atom; site 1; (*Ge)₂(*SiH)Ge(OH); bond to *SiH (a dimer bond)"}, {"series": "A molecule breaks one of a surface atom's bonds (the etchant: H₂O; the proton's relay: none; the surface: Si₀.₅Ge₀.₅(100)-(2×1), with one H on each dimer atom; the site: 1; the atom's end groups at first: (OH); the kind of bond: one to the solid; the earlier steps' gas: H₂O)", "what_changes": "the number of earlier steps on that atom, and where an atom has unlike bonds the one that breaks", "here": "0, (*Ge)₂(*SiH)Ge(OH), bond to *SiH (a dimer bond)"}], "method": {"slab": "The slab was cut from the bulk crystal, with 7 atomic layers and an H-capped back. The lowest 2 layers and their H are held. For this record DFT relaxed all but the 32 held atoms of the slab's 81 (Ge₂₈Si₂₈H₂₄O), in a periodic cell of 11.07 by 11.07 Å at 90° (1.22 nm²) that is 27.5 Å high.", "dft": "Plane-wave PAW DFT, with a cutoff of 540 eV (around which the plane waves fade out), a 2×2 mesh of k-points shifted from Γ by 0.5 and 0.5 of a step, Gaussian smearing of 0.01 eV and a dipole correction. Each gas is one molecule in a box, at the same cutoff. Structures were converged on r²SCAN+rVV10's own forces, to 0.03 eV/Å unless a doubt says otherwise, by our optimiser, in which a learned potential only chooses the next point. Each energy is then a single point with a search for lower electronic states, magnetic ones included. The values in HSE06-D3(BJ), rev-vdW-DF2, RPBE and ωB97M-V are such single points on r²SCAN+rVV10's structures, and not those methods' own minima or saddles. RPBE has no dispersion term, so can put a state that dispersion binds, as it does a large adsorbed molecule, far too high.", "search": "Paths were searched with the potential PET-MAD (PET-MAD-S 1.6, learned from r²SCAN without spin), with D3(BJ) added. From 1 choice of reacting atoms it relaxed 112 poses with the bonds half made, tried to climb from 16 of them to saddles, and drove the bonds from 10 other starts, and found 22 paths, repeats included. 5 of the lowest paths were then tried in DFT. The record gives one that runs downhill from the gas if there is one, and otherwise the lowest, preferring those without side reactions. Each saddle has a negative curvature in DFT, and was followed down on both sides. A lower path, or another reaction altogether, may exist. Any barrier between the gas and the path's start wasn't searched for in DFT. Beside those counts, a second search from 36 new starts, with another learned potential, offered DFT two further paths. The lowest product was also sought by a second search, from new starts.", "zero_point_terms": "They are harmonic, from the vibrations of 12 atoms at and around the reacting bonds, with all the others held.", "warnings": "The optimiser's points go through the program's interface for dynamics, which can warn of a trajectory's energy whenever the search jumps to an unrelated structure. A real change of electronic state at a given structure shows against its single point, and is then listed as a doubt."}, "known_errors": ["Where 17 saddles from the same search were set against experiments, mostly for small molecules on silicon and metals, r²SCAN+rVV10's energy from the gas was off by 0.38 eV on average (70% of their mean size), and too low in 16. Against seven measured activation energies of eliminations from silanes, halodisilanes and germanes in the gas, r²SCAN+rVV10 with zero-point terms was off by 0.18 eV on average (8%), and missed our mark on the changes between like reactions (0.28 eV off, or about 100% of their mean size). On those molecules ωB97M-V (7%) and CCSD(T) (5%) met our marks. The highest step of one atom's removal didn't predict the measured activation energies of eight whole etches of Si and SiO₂, and missed our mark. Three of those, all by halogens or their atoms, had a stage for which no path to a stable product was found, and the other five were off by 0.8 eV on average (about 80%).", "In a random 44 steps with a whole barrier, a harder search from another seed moved that by a mean 0.04 eV (3%), and lowered no highest saddle by over 0.05 eV, but in two it found only a barrier 0.3 or 0.5 eV (5 or 48%) higher. Of eight with a partial or stray path, it lowered one by 1.05 eV (75% of those barriers' mean). Of 11 with no barrier, it gave a saddle in one. ", "Energies are electronic ones, extrapolated to no smearing, with no zero-point, thermal or entropy terms and no spin–orbit coupling. They hold for this slab and coverage, and the slab's size wasn't varied for this case."], "doubts": ["The alloy is one random arrangement, with each layer half Ge and every dimer Si–Ge, whereas Ge gathers at a real face."], "reacting_bonds": {"mechanism_searched": "The reacting Ge atom gains OH, and the Si atom from which it parts gains H.", "site_and_mechanism": "directly", "bonds_to_form": ["Ge52–O82", "Si49–H83"], "bonds_to_break": ["O82–H83", "Ge52–Si49"]}, "outcome": "One saddle was found on the path.", "values": [{"quantity": "barrier", "definition": "The energy of the saddle less that of the adsorbed complex. The path itself starts 0.06 eV above the latter, and no barrier between those two was calculated.", "eV": {"r²SCAN+rVV10": 1.43, "HSE06-D3(BJ)": 1.45, "rev-vdW-DF2": 1.32, "RPBE": 1.43, "ωB97M-V": 1.55}, "agreement": "The slab's 4 methods with dispersion span 0.23 eV, or 16% of r²SCAN+rVV10's value.", "zero_point_term_to_add_eV": {"r²SCAN+rVV10": -0.03}}, {"quantity": "saddle's energy from the gas", "definition": "The energy of the saddle less that of the reactants apart. It's negative where the saddle lies below the gas's level.", "eV": {"r²SCAN+rVV10": 0.93, "HSE06-D3(BJ)": 0.98, "rev-vdW-DF2": 0.88, "RPBE": 1.37, "ωB97M-V": 1.03}, "agreement": "The slab's 4 methods with dispersion agree on the sign, and span 0.15 eV, or 16% of r²SCAN+rVV10's value. RPBE, without dispersion, has the same sign as r²SCAN+rVV10.", "zero_point_term_to_add_eV": {"r²SCAN+rVV10": 0.05}}, {"quantity": "reverse barrier", "definition": "The energy of the saddle less that of the path's end.", "eV": {"r²SCAN+rVV10": 1.34, "HSE06-D3(BJ)": 1.26, "rev-vdW-DF2": 1.18, "RPBE": 1.14, "ωB97M-V": 1.52}, "agreement": "The slab's 4 methods with dispersion span 0.34 eV, or 25% of r²SCAN+rVV10's value.", "zero_point_term_to_add_eV": {"r²SCAN+rVV10": 0.05}}, {"quantity": "adsorption energy", "definition": "The energy of the adsorbed complex less that of the reactants apart. It's negative where the gas binds, before it reacts. Only places near the reacting sites were searched.", "eV": {"r²SCAN+rVV10": -0.5, "HSE06-D3(BJ)": -0.47, "rev-vdW-DF2": -0.45, "RPBE": -0.06, "ωB97M-V": -0.53}, "agreement": "The slab's 4 methods with dispersion agree on the sign, and span 0.08 eV, or 16% of r²SCAN+rVV10's value. RPBE, without dispersion, has the same sign as r²SCAN+rVV10.", "zero_point_term_to_add_eV": {"r²SCAN+rVV10": 0.08}}, {"quantity": "reaction energy", "definition": "The energy of the path's end less that of the reactants apart. It's negative where the step releases energy. The product is the minimum in which this path ends, and may not be the lowest.", "eV": {"r²SCAN+rVV10": -0.41, "HSE06-D3(BJ)": -0.27, "rev-vdW-DF2": -0.3, "RPBE": 0.22, "ωB97M-V": -0.5}, "agreement": "The slab's 4 methods with dispersion agree on the sign, and span 0.23 eV, or 56% of r²SCAN+rVV10's value. RPBE, without dispersion, has the opposite sign to r²SCAN+rVV10.", "zero_point_term_to_add_eV": {"r²SCAN+rVV10": 0.0}}], "rate_constants": {"about": "log₁₀ of rates in s⁻¹ over one saddle at one site, by harmonic transition-state theory. Each takes its method's energies, and r²SCAN+rVV10's quantum vibrations of the atoms that the zero-point terms cover, with those under 50 cm⁻¹ raised to that. The spread is that of the methods with dispersion. It isn't the whole error, since tunnelling, other paths, anharmonic motion and the other atoms' entropy are left out. None is given where a barrier is too low for the theory, or from a molecule that the method binds by under 3kT. They haven't been checked against measurements, and aren't rates of growth or etching.", "tables": [{"of": "From the gas over the saddle. It's for a free site and an ideal gas at 1 Torr, and holds while adsorbed molecules mostly desorb again. None is given where they would mostly fill the site.", "rates": [{"celsius": 25, "log10_per_second": {"r²SCAN+rVV10": -14.0, "HSE06-D3(BJ)": -14.8, "rev-vdW-DF2": -13.0, "RPBE": -21.3, "ωB97M-V": -15.5}, "spread_in_decades": 2.5}, {"celsius": 250, "log10_per_second": {"r²SCAN+rVV10": -6.9, "HSE06-D3(BJ)": -7.4, "rev-vdW-DF2": -6.4, "RPBE": -11.1, "ωB97M-V": -7.8}, "spread_in_decades": 1.4}, {"celsius": 600, "log10_per_second": {"r²SCAN+rVV10": -3.1, "HSE06-D3(BJ)": -3.4, "rev-vdW-DF2": -2.8, "RPBE": -5.6, "ωB97M-V": -3.6}, "spread_in_decades": 0.8}]}, {"of": "From the adsorbed complex over the saddle. The molecule can desorb instead, so this doesn't rank gases by how readily they react.", "rates": [{"celsius": 25, "log10_per_second": {"r²SCAN+rVV10": -11.5, "HSE06-D3(BJ)": -11.8, "rev-vdW-DF2": -9.7, "RPBE": null, "ωB97M-V": -13.5}, "spread_in_decades": 3.8}, {"celsius": 250, "log10_per_second": {"r²SCAN+rVV10": -1.4, "HSE06-D3(BJ)": -1.5, "rev-vdW-DF2": -0.3, "RPBE": null, "ωB97M-V": -2.5}, "spread_in_decades": 2.2}, {"celsius": 600, "log10_per_second": {"r²SCAN+rVV10": 4.0, "HSE06-D3(BJ)": 3.9, "rev-vdW-DF2": 4.6, "RPBE": null, "ωB97M-V": 3.3}, "spread_in_decades": 1.3}]}, {"of": "Backwards from the path's end over the saddle.", "rates": [{"celsius": 25, "log10_per_second": {"r²SCAN+rVV10": -11.1, "HSE06-D3(BJ)": -9.7, "rev-vdW-DF2": -8.4, "RPBE": -7.8, "ωB97M-V": -14.2}, "spread_in_decades": 5.8}, {"celsius": 250, "log10_per_second": {"r²SCAN+rVV10": -1.0, "HSE06-D3(BJ)": -0.1, "rev-vdW-DF2": 0.6, "RPBE": 1.0, "ωB97M-V": -2.7}, "spread_in_decades": 3.3}, {"celsius": 600, "log10_per_second": {"r²SCAN+rVV10": 4.4, "HSE06-D3(BJ)": 4.9, "rev-vdW-DF2": 5.4, "RPBE": 5.6, "ωB97M-V": 3.4}, "spread_in_decades": 2.0}]}]}, "notes": ["A separate search over sites and conformers found no product of this equation alone that lies more than 0.05 eV below this path's."], "states": {"about": "All of these are r²SCAN+rVV10's, unless a key names another method. An atom's number is its place in the cell, and a bonded neighbour is any atom within about 1.3 times the sum of the covalent radii, which at a saddle can be a mere contact. Energies count from the surface before the step, with any arriving gas far away. An imaginary wavenumber is from DFT's curvature along a direction that the optimiser's model gave, so its size is a lower limit. Stiff vibrations are the harmonic ones above 1300 cm⁻¹, of the atoms around the reacting bonds alone. Bader's charges are left out where their basins were doubtful, and on a slab with covalent bonds between like atoms, where their signs can mislead. Löwdin's are on another scale, and are too positive by the electrons that their orbitals miss, as their mean shows. A slab's gap and edges are those of the whole thin slab at its k-points, surface states and underside included, so they aren't the material's own. Those points omit Γ, so they can overstate even the slab's gap, and serve only to compare states. Where a molecule has no bound empty level, its LUMO is a state of its box. The dipole is the whole cell's, and is positive where its positive end is on top.", "in_order": [{"state": "the surface before the step", "is": "a minimum", "lengths_Å": {"Ge52–Si49": 2.45}, "stiff_vibrations_per_cm": [2169, 3817], "bonded_neighbours_Å": {"Si49": "H73 1.49, Si42 2.36, Ge41 2.39, Ge52 2.45", "Ge52": "O80 1.80, Ge44 2.45, Ge45 2.46, Si49 2.45"}, "loewdin_charges_e": {"Si49": 0.19, "Ge52": 0.5, "mean of all atoms": 0.03}, "gap_eV": {"r²SCAN+rVV10": 1.63, "HSE06-D3(BJ)": 2.03}, "band_edges_from_the_vacuum_eV": {"r²SCAN+rVV10": {"highest_filled": -5.19, "lowest_empty": -3.55}, "HSE06-D3(BJ)": {"highest_filled": -5.41, "lowest_empty": -3.38}}, "dipole_e_Å": -0.1}, {"state": "the arriving gas", "is": "a molecule of H₂O", "lengths_Å": {"O82–H83": 0.96}, "stiff_vibrations_per_cm": [1642, 3811, 3913], "bonded_neighbours_Å": {"O82": "H83 0.96, H84 0.96", "H83": "O82 0.96"}, "loewdin_charges_e": {"O82": -0.73, "H83": 0.43, "mean of all atoms": 0.04}, "homo_lumo_gap_eV": {"r²SCAN+rVV10": 7.22, "HSE06-D3(BJ)": 7.97}}, {"state": "the adsorbed complex", "is": "a minimum off the path, the lowest that was found with the gas whole, which may lie at another site", "energy_eV": -0.5, "lengths_Å": {"O82–H83": 0.96, "H84–O80": 1.83, "H84–Ge52": 2.94}, "stiff_vibrations_per_cm": [1651, 2156, 3528, 3813, 3847], "bonded_neighbours_Å": {"Ge52": "O80 1.83, Ge44 2.43, Ge45 2.45, Si49 2.47", "O80": "H81 0.96, Ge52 1.83", "O82": "H83 0.96, H84 0.98", "H83": "O82 0.96", "H84": "O82 0.98"}, "loewdin_charges_e": {"Ge52": 0.47, "O80": -0.72, "O82": -0.73, "H83": 0.41, "H84": 0.4, "mean of all atoms": 0.03}, "gap_eV": {"r²SCAN+rVV10": 1.65, "HSE06-D3(BJ)": 2.05}, "dipole_e_Å": 0.09}, {"state": "the path's start", "is": "a minimum", "energy_eV": -0.44, "lengths_Å": {"Ge52–O82": 3.34, "Si49–H83": 3.48, "O82–H83": 0.96, "Ge52–Si49": 2.45}}, {"state": "the saddle", "is": "a saddle", "energy_eV": 0.93, "lengths_Å": {"Ge52–O82": 2.13, "Si49–H83": 2.32, "O82–H83": 1.0, "Ge52–Si49": 3.24}, "angles_deg": {"H83–O82–Ge52": 95, "Si49–Ge52–O82": 70, "O82–H83–Si49": 146, "Ge52–Si49–H83": 48}, "imaginary_wavenumber_per_cm": 156, "stiff_vibrations_per_cm": [1517, 2064, 3084, 3734, 3786], "bonded_neighbours_Å": {"Si49": "H73 1.51, Si42 2.34, Ge41 2.39", "Ge52": "O80 1.82, O82 2.13, Ge45 2.43, Ge44 2.43", "O82": "H84 0.97, H83 1.00, Ge52 2.13", "H83": "O82 1.00"}, "loewdin_charges_e": {"Si49": -0.14, "Ge52": 0.69, "O82": -0.6, "H83": 0.38, "mean of all atoms": 0.03}, "gap_eV": {"r²SCAN+rVV10": 1.62, "HSE06-D3(BJ)": 2.03}, "dipole_e_Å": 0.28}, {"state": "the path's end", "is": "a minimum", "energy_eV": -0.41, "lengths_Å": {"Ge52–O82": 1.79, "Si49–H83": 1.48, "O82–H83": 2.5, "Ge52–Si49": 4.27}, "stiff_vibrations_per_cm": [2164, 2233, 3793, 3799], "bonded_neighbours_Å": {"Si49": "H83 1.48, H73 1.49, Si42 2.35, Ge41 2.39", "Ge52": "O82 1.79, O80 1.81, Ge44 2.42, Ge45 2.43", "O82": "H84 0.96, Ge52 1.79", "H83": "Si49 1.48"}, "loewdin_charges_e": {"Si49": 0.29, "Ge52": 0.91, "O82": -0.73, "H83": -0.04, "mean of all atoms": 0.03}, "gap_eV": {"r²SCAN+rVV10": 1.71, "HSE06-D3(BJ)": 2.11}, "dipole_e_Å": 0.09}]}, "structures": {"about": "Positions in Å of the reacting groups and the atoms that hold them, with the vacuum along +z. The minima and saddles are r²SCAN+rVV10's. The slab is periodic in its plane, so two bonded atoms may be printed a cell apart.", "the path's start": "Ge41 4.21 4.07 13.97; Si42 6.98 6.85 13.84; Ge44 6.82 1.41 13.95; Ge45 9.66 4.25 13.84; Si49 6.05 5.10 15.12; Ge52 7.77 3.35 15.11; H73 5.76 5.52 16.52; O80 8.17 3.06 16.87; O82 5.51 2.68 17.48; H83 5.17 3.39 18.02; H84 6.48 2.77 17.51", "the saddle": "Ge41 4.25 4.12 13.99; Si42 6.94 6.83 13.87; Ge44 6.76 1.35 13.89; Ge45 9.69 4.29 13.80; Si49 5.99 5.18 15.24; Ge52 8.24 2.85 15.11; H73 5.28 5.96 16.33; O80 9.54 1.81 15.83; O82 7.79 3.35 17.14; H83 7.21 4.13 16.91; H84 8.59 3.67 17.57", "the path's end": "Ge41 4.20 4.10 13.96; Si42 6.95 6.89 13.85; Ge44 6.82 1.36 13.92; Ge45 9.69 4.25 13.83; Si49 5.41 5.75 15.21; Ge52 8.40 2.70 15.18; H73 4.40 6.77 15.60; O80 9.71 1.63 15.81; O82 7.60 3.30 16.67; H83 6.00 5.21 16.46; H84 8.17 3.92 17.15"}, "run_times": ["relaxations with the learned potential PET-MAD and D3(BJ) (81 atoms): 84 s on 8 vCPUs (AMD EPYC).", "r²SCAN+rVV10 relaxation, with the learned potential PET-MAD choosing the steps, 11 runs (81 to 84 atoms): 40 to 334 s each on 16 vCPUs (AMD EPYC, Intel Xeon).", "r²SCAN+rVV10 single point, with a search for lower electronic states, 14 runs (81 to 84 atoms): 67 to 306 s each on 16 vCPUs (AMD EPYC, AMD EPYC 9755, Intel Xeon).", "search for the step's paths with the learned potential PET-MAD and D3(BJ) (84 atoms): 1,748 s on 16 vCPUs (Intel Xeon).", "starts for a second search with the learned potential PET-MAD and D3(BJ) (84 atoms): 220 s on 8 vCPUs (Intel Xeon).", "searches for saddles and their ends with a learned potential, and not DFT (84 atoms): 92 s on one shared H100.", "single points on a second search's paths with the learned potential PET-MAD and D3(BJ) (84 atoms): 41 s on 4 vCPUs (Intel Xeon).", "r²SCAN+rVV10 relaxation of a molecule in the DFT code, with the learned potential PET-MAD choosing the steps (3 atoms): 9 s on 8 vCPUs (AMD EPYC).", "r²SCAN+rVV10 single point of a molecule in the DFT code, with a search for lower electronic states (3 atoms): 13 s on 8 vCPUs (AMD EPYC).", "r²SCAN+rVV10 search for saddles and their ends in the DFT code, with the learned potential PET-MAD choosing the steps (84 atoms): 1,143 s on 16 vCPUs (Intel Xeon).", "search for the lowest product with the learned potential PET-MAD and D3(BJ) (84 atoms): 268 s on 16 vCPUs (AMD EPYC).", "first guesses at the step's saddles with the learned potential PET-MAD and D3(BJ) (84 atoms): 317 s on 16 vCPUs (AMD EPYC).", "relaxations with a learned potential, and not DFT (84 atoms): 36 s on one shared H100.", "checks of the proposed structures with the learned potential PET-MAD and D3(BJ) (84 atoms): 17 s on 8 vCPUs (AMD EPYC).", "rev-vdW-DF2 single point of a molecule in the DFT code, with a search for lower electronic states (3 atoms): 9 s on 8 vCPUs (AMD EPYC).", "RPBE single point of a molecule in the DFT code, with a search for lower electronic states (3 atoms): 6 s on 8 vCPUs (AMD EPYC).", "HSE06-D3(BJ) single point of a molecule in the DFT code, with a search for lower electronic states (3 atoms): 11 s on 8 vCPUs (AMD EPYC).", "ωB97M-V single point of a molecule in the DFT code, with a search for lower electronic states (3 atoms): 30 s on 8 vCPUs (AMD EPYC).", "rev-vdW-DF2 single point, with a search for lower electronic states (81 atoms): 54 s on 16 vCPUs (AMD EPYC).", "RPBE single point, with a search for lower electronic states (81 atoms): 113 s on 16 vCPUs (AMD EPYC 9755).", "HSE06-D3(BJ) single point, with a search for lower electronic states (81 atoms): 612 s on 16 vCPUs (Intel Xeon).", "ωB97M-V single point, with a search for lower electronic states (81 atoms): 1,969 s on 16 vCPUs (Intel Xeon).", "rev-vdW-DF2 single points on 3 structures in the DFT code, with a search for lower electronic states (84 atoms): 541 s on 16 vCPUs (Intel Xeon).", "RPBE single points on 3 structures in the DFT code, with a search for lower electronic states (84 atoms): 142 s on 16 vCPUs (AMD EPYC).", "HSE06-D3(BJ) single points on 3 structures in the DFT code, with a search for lower electronic states (84 atoms): 1,635 s on 16 vCPUs (Intel Xeon).", "ωB97M-V single points on 3 structures in the DFT code, with a search for lower electronic states (84 atoms): 15,142 s on 16 vCPUs (Intel Xeon).", "r²SCAN+rVV10 force constants by finite differences in the DFT code, 4 runs (81 to 84 atoms): 958 to 2,289 s each on 16 vCPUs (AMD EPYC, AMD EPYC 9755, Intel Xeon).", "r²SCAN+rVV10 force constants by finite differences in the DFT code (3 atoms): 32 s on 8 vCPUs (AMD EPYC)."]}